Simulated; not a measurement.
{"formula": "CaAl4S7", "space_group": "Pmn2_1", "property": "point defect", "of": {"defect": "S on Al's site", "site": ["Al", "4b", 0.1203, 0.6522, 0.2228]}, "method": {"name": "HSE06 supercell at one k-point, with the atoms held where r²SCAN left them after a search in PBEsol, and corrected for its size", "program": "VASP 6.6.1, with our DFT code for the band gap and the permittivities, and pydefect 0.10.1 for the correction"}, "notes": ["Only the nearest neighbours are listed, so longer bonds may be left out.", "The remaining notes are on the crystal's structure and ground state.", "The gap in r²SCAN is typically 20 to 30% too narrow, by our tests."], "caution": "Some of these results are doubtful; see the notes after them.", "structure": {"cell": {"a": 15.119, "b": 6.263, "c": 6.065}, "sites": [["Ca", "2a", 0, 0.0793, 0], ["Al", "4b", 0.1203, 0.6522, 0.2228], ["Al", "4b", 0.2493, 0.8352, 0.7341], ["S", "2a", 0, 0.812, 0.3603], ["S", "4b", 0.1184, 0.7286, 0.8612], ["S", "4b", 0.1191, 0.3064, 0.3114], ["S", "4b", 0.2448, 0.8176, 0.3543]], "relaxed_in": "r²SCAN", "starting_structure": "a guess, made by putting other elements into another crystal's structure, and relaxing or resizing it with learned potentials"}, "values": {"host_band_gap_eV": 4.52, "stable_charges": null, "transition_levels": [{"charges": "+3/+1", "above_valence_band_eV": null, "below_conduction_band_eV": null}, {"charges": "+1/0", "above_valence_band_eV": 1.65, "below_conduction_band_eV": 2.87}, {"charges": "0/-1", "above_valence_band_eV": 1.66, "below_conduction_band_eV": 2.86}, {"charges": "-1/-3", "above_valence_band_eV": 3.17, "below_conduction_band_eV": 1.35}]}, "ground_state": {"method": "r²SCAN", "program": "our DFT code", "energy_above_hull_meV_per_atom": 53, "magnetic_order": "none"}, "notes_on_the_results": {"notes": ["Charges from +3 to −3 were calculated, in a supercell of 96 atoms whose images lie 12.5 Å apart. There, at one mean-value k-point, away from Γ, VASP relaxed 28 defect structures with PBEsol, and then, with r²SCAN, the best at each charge that the defect held. A relaxation stops, often at its first step in the second functional, once it is predicted to gain under 4 meV more in the first or 8 meV in the second, and that gain is counted. One that runs out of steps may have up to 50 meV left. The size correction (after Kumagai and Oba) uses a static permittivity of 6.9 to 8.2 by axis. Of two sites it is on the one that is lowest at a charge of +3, by 0.19 eV in PBEsol. Its other charges were started only there, and on another site its levels may differ.", "VASP then ran HSE06 on seven of the defect's structures and on the perfect cell, with the atoms held. Those are the states that were stable in r²SCAN or might become so, and the hybrid hasn't tested any other charge. The valence-band top is the perfect cell's highest level, moved by r²SCAN's step from its k-point to the true top, and the gap of 4.5 eV is HSE06's by our DFT code.", "The study in r²SCAN has these doubts. At a charge of +3, but for the move of the valence-band top to HSE06's, holes are bound hardly more deeply than in the perfect crystal, if at all, and may lie on the host. So that charge isn't counted. Whether a charge more positive than +1 is stable isn't known, since that turns on an energy that this method can't give. The hybrid ran only on its structures, so a level beside a charge of +3 isn't settled here either.", "As the Fermi level rises through the gap, the defect's charge seems to go from +3 to +1, then 0, then −1, then −3. (+3/+1) isn't settled, and came out 0.47 eV above the valence-band top and 4.05 eV below the conduction-band bottom. It takes more than one electron at once (negative U), and there the charge +2 lies 0.59 eV higher. (+1/0) lies 1.65 eV above the valence-band top and 2.87 eV below the conduction-band bottom. (0/−1) lies 1.66 eV above the valence-band top and 2.86 eV below the conduction-band bottom. (−1/−3) lies 3.17 eV above the valence-band top and 1.35 eV below the conduction-band bottom. It takes more than one electron at once (negative U), and there the charge −2 lies 0.12 eV higher.", "Counting from the valence-band top, the study from r²SCAN's energies, in the same gap, has (+3/+1) at 0.42 eV; (+1/0) at 1.56 eV; (0/−1) at 1.70 eV; (−1/−3) at 3.14 eV. Not all of that study's levels are settled.", "At a charge of +3, it has 3 S at 2.06 to 2.11 Å, where Al had 4 S at 2.23 to 2.29 Å (of which 1 S is now 3.13 Å away), and one S atom has moved 0.8 Å away from the defect's site, and two S have formed a bond of 2.16 Å. At a charge of +1, it has 3 S at 2.07 to 2.12 Å, where Al had 4 S at 2.23 to 2.29 Å (of which 1 S is now 3.12 Å away), and 2 S atoms have moved 0.6 to 0.7 Å away from the defect's site. At a charge of 0, with one unpaired electron and 50% of the atoms' spin on one S, it has 3 S at 2.07 to 2.46 Å, where Al had 4 S at 2.23 to 2.29 Å (of which 1 S is now 3.81 Å away), and lies 1.2 Å off the site. At a charge of −1, it has 3 S at 2.09 to 2.50 Å, where Al had 4 S at 2.23 to 2.29 Å (of which 1 S is now 3.66 Å away), and lies 1.0 Å off the site. At a charge of −3, it has 2 S at 2.23 to 2.71 Å and 1 Al at 2.30 Å, where Al had 4 S at 2.23 to 2.29 Å (of which 2 S are now 3.31 to 3.67 Å away), and lies 1.3 Å off the site, and one Ca atom has moved 1.3 Å towards the defect's site.", "The charge 0 is stable by only 0.01 eV, which is within this method's error, so it may not be stable at all. HSE06 often makes so wide a gap too narrow, by a few tenths of an eV or, in the widest, by over 2 eV, so levels may lie further from one edge or both than is given, and one just inside the true gap may be missed."], "on_the_method": {"known_error": "This sort of defect wasn't checked systematically, but donors' levels deeper than 0.1 eV were 0.3 eV from measured ones on average, and anion vacancies' 0.5 eV."}}, "run_times": {"this_property": ["Our DFT code, r²SCAN single point (24 atoms, 18 k-points): 22 s on 4 vCPUs (AMD EPYC).", "Our DFT code, HSE06 single point with band energies (24 atoms, 12 k-points, bands at 5 k-points): 2.7 min on 16 vCPUs (AMD EPYC).", "Our DFT code, r²SCAN single point with band energies (24 atoms, 36 k-points, bands at 4 k-points): 35 s on 4 vCPUs (AMD EPYC).", "Our DFT code, r²SCAN DFPT Γ-point phonons, permittivity and Born charges with their ground state (24 atoms, 18 k-points, further k-points of its own for the field's response): 76 s on 16 vCPUs (AMD EPYC).", "pydefect, finite-size charge corrections, 37 runs: 2 to 3 s each on 4 vCPUs (AMD EPYC), summing to 87 s.", "Its runs, timed or not, include those on the perfect crystal, and the semilocal search for the defect's structures."]}}